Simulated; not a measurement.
{"formula": "MnSbSe2Br", "space_group": "Pnma", "property": "magnetic ordering temperature, exchange couplings and magnons", "method": {"name": "r²SCAN linear response, with a classical Monte Carlo", "program": "The DFT code and UppASD 6.0.2"}, "notes": ["These values belong to the calculated collinear order, which may well not be the real one, and another order would have others.", "The spins are turned slightly, with all the electrons free to relax, and the energy is mapped on E = −Σ J e·e over pairs of unit vectors, so a positive J favours parallel spins.", "The model leaves out anisotropy, which can hold a collinear order against a small gain.", "The Curie–Weiss temperature is much rougher than an ordering temperature, and can have the wrong sign where couplings compete.", "A coupling's neighbours are the number of such pairs that an atom of its first site has, on average.", "With the same couplings, quantum spins S would have mean-field and Curie–Weiss temperatures (S + 1)/S times as large as these classical ones.", "The values leave out spin–orbit coupling.", "The remaining notes are on the crystal's structure and ground state.", "Without a U, the gap in r²SCAN+rVV10 of a compound with moments on an open d shell can be several times too narrow.", "r²SCAN+rVV10 can choose the wrong magnetic order, or give one to a crystal that really has none."], "caution": "Some of these results are doubtful; see the notes after them.", "structure": {"cell": {"a": 9.896, "b": 3.964, "c": 12.817}, "sites": [["Mn", "4c", 0.0032, 0.25, 0.2359], ["Sb", "4c", 0.3124, 0.25, 0.9621], ["Se", "4c", 0.0558, 0.25, 0.6168], ["Se", "4c", 0.2463, 0.25, 0.3219], ["Br", "4c", 0.4338, 0.25, 0.6108]], "relaxed_in": "r²SCAN+rVV10", "starting_structure": "a measured one from the Crystallography Open Database"}, "values": {"neel_temperature_K": null, "mean_field_temperature_K": null, "curie_weiss_temperature_K": -113, "model_keeps_the_order": false, "magnon_bandwidth_meV": null, "mean_spins_with_what_they_induce_μB": {"Mn": 4.95}, "chief_couplings": [{"pair": "Mn–Mn", "distance_Å": 3.96, "neighbours": 2, "spins": "opposed", "J_meV": -2.36}, {"pair": "Mn–Mn", "distance_Å": 4.96, "neighbours": 2, "spins": "opposed", "J_meV": -6.58}, {"pair": "Mn–Mn", "distance_Å": 8.3, "neighbours": 4, "spins": "half opposed", "J_meV": -0.18}, {"pair": "Mn–Mn", "distance_Å": 8.37, "neighbours": 4, "spins": "half opposed", "J_meV": -0.21}, {"pair": "Mn–Mn", "distance_Å": 9.01, "neighbours": 2, "spins": "half opposed", "J_meV": -3.76}, {"pair": "Mn–Mn", "distance_Å": 10.08, "neighbours": 4, "spins": "half opposed", "J_meV": -1.14}]}, "ground_state": {"method": "r²SCAN+rVV10", "program": "dft", "energy_above_hull_meV_per_atom": 0, "magnetic_order": "antiferromagnetic"}, "notes_on_the_results": {"notes": ["In this calculation it is an insulator.", "All of one atom's couplings add up to: Mn +17.9 meV. In such a sum each counts as positive where it favours this order. The model fades them out between 7 and 14 Å, and each sum is of the faded ones, though the chief couplings are given whole. In the model, parallel spins lie 24 meV per spin above this order, with the structure held.", "Cooled in UppASD, the model ends in a spiral or canted state, 1.2 meV per spin below this order. That gain is 11.5% of the cooled state's energy. In that state the Mn–Mn pairs at 9.01 Å that are parallel in this order have a mean cosine of −0.89, and the Mn–Mn pairs at 10.08 Å that are opposed in this order have a mean cosine of +0.89.", "In a classical Monte Carlo (UppASD) the cooled state orders at 43 K, against 78 K in mean field. Since that state isn't the collinear order that was calculated, neither of its temperatures is given as a value. Couplings from small turns may not hold so far from the calculated order, so they suggest only that turning some spins would lower it.", "The response is on a k-mesh of 24 points, with a smearing of 0.05 eV.", "For Cr, Mn, Fe and Ni, r²SCAN's couplings are usually too strong (judging by Alaei et al., arXiv:2504.15764). Classical spins order too low, which partly hides that in the temperature."]}, "run_times": {"this_property": ["r²SCAN single point (40 atoms, 24 k-points, spin-polarised, light settings): 16 s on 16 vCPUs (Intel Xeon).", "r²SCAN single point with exchange couplings (40 atoms, 24 k-points, spin-polarised): 21 min on 16 vCPUs (Intel Xeon).", "UppASD, classical Heisenberg Monte Carlo temperature scan with the model's ground state (8 spins and 376 couplings per cell, supercells of some thousands of spins): 2.9 min on 2 vCPUs (AMD EPYC).", "Together these used 5.8 vCPU-hours."]}}